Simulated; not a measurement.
{"formula": "TeSe3O", "space_group": "P1", "property": "self-trapping of a carrier as a small polaron", "of": {"carrier": "hole"}, "method": {"name": "r²SCAN+rVV10 supercell at one k-point, searched from several distortions in PBEsol, with the carrier's self-interaction avoided by taking its energy from an orbital of the distorted, neutral cell and its forces from a run with a twentieth of it", "program": "VASP 6.6.1, with our DFT code for the permittivities", "known_error": "In 34 cases in oxides and halides, of which only three were free holes, it agreed with measurement on whether a carrier traps itself."}, "notes": ["A starting distortion around a single atom was calculated for Se, and for no other element.", "Only a few of the crystal's bonds and sites were distorted, so a trap elsewhere isn't ruled out.", "The values leave out spin–orbit coupling.", "The remaining notes are on the crystal's structure and ground state.", "The gap in r²SCAN+rVV10 is typically 20 to 30% too narrow, by our tests.", "With spin–orbit coupling a gap in r²SCAN+rVV10 is usually too narrow, so it needn't be nearer the real one than the gap without."], "structure": {"cell": {"a": 4.292, "b": 6.213, "c": 9.954, "alpha": 101.27, "beta": 98.02, "gamma": 95.71}, "sites": [["Te", "1a", 0, 0, 0], ["Te", "1a", 0.3267, 0.5529, 0.8576], ["Se", "1a", 0.1193, 0.5622, 0.3597], ["Se", "1a", 0.2708, 0.9002, 0.7171], ["Se", "1a", 0.2645, 0.2219, 0.4055], ["Se", "1a", 0.4219, 0.3339, 0.0748], ["Se", "1a", 0.8498, 0.7148, 0.5411], ["Se", "1a", 0.8767, 0.9728, 0.251], ["O", "1a", 0.3326, 0.8015, 0.0154], ["O", "1a", 0.7718, 0.6078, 0.887]], "relaxed_in": "r²SCAN+rVV10", "starting_structure": "a calculated one from the Alexandria database"}, "values": {"trapping_energy_eV": 0.0}, "ground_state": {"method": "r²SCAN+rVV10", "program": "our DFT code", "energy_above_hull_meV_per_atom": 111, "magnetic_order": "none"}, "notes_on_the_results": {"notes": ["The supercell has 50 atoms, and its images lie 11.1 Å apart. In that cell, at one mean-value k-point, away from Γ, VASP relaxed eight starting distortions with PBEsol, in which none bound the hole, and then the likeliest of them with r²SCAN+rVV10. In r²SCAN+rVV10, at that k-point, the undistorted cell's highest filled orbital is 87% on Se and 8% on Te, counting only what lies within spheres about the atoms.", "No self-trapped hole was found. From the likeliest starting structure it spread too far to count as localised in both functionals, even when the forces that it exerts on the atoms were artificially increased. So the trapping energy is given as 0. A large polaron, wider than the cell, isn't ruled out."]}, "run_times": {"this_property": ["Our DFT code, r²SCAN single point, 2 runs (10 atoms): 13 s (40 k-points) and 36 s (162 k-points) on 4 vCPUs (Intel Xeon 6975P-C).", "Our DFT code, r²SCAN single point with band energies, 2 runs (10 atoms, 40 k-points): 20 s (bands at 97 k-points) and 48 s (bands at 155 k-points) on 4 vCPUs.", "Our DFT code, r²SCAN single point with band energies (10 atoms, 40 k-points, bands at 45 k-points): 3 s on one H100 GPU.", "Our DFT code, r²SCAN DFPT Γ-point phonons, permittivity and Born charges with their ground state (10 atoms, 80 k-points, further k-points of its own for the field's response): 97 s on 16 vCPUs (AMD EPYC)."]}}